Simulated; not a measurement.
{"formula": "Y3BSe2", "space_group": "Fddd", "property": "plasma frequency and Fermi velocity", "method": {"name": "r²SCAN", "program": "The DFT code and BoltzTraP2 26.3.1", "known_error": "In our tests on 28 metals, its plasma frequencies missed the measured ones by 13% in the median and were mostly too high, most of all in the magnets Fe and FeSn, at 1.7 and 2.6 times the measured."}, "notes": ["BoltzTraP2 interpolated the bands from 1263 irreducible k-points. The sums over the Fermi surface are at 300 K, without spin–orbit coupling. The plasma frequency is Drude's, unscreened. All electrons are taken to have one mean free path λ, which isn't calculated. Correlations that make electrons heavier are left out."], "caution": "Some of these results are doubtful; see the notes after them.", "structure": {"origin_choice": 2, "cell": {"a": 8.081, "b": 11.339, "c": 23.801}, "sites": [["Y", "16e", 0.3411, 0.125, 0.125], ["Y", "32h", 0.1098, 0.3593, 0.2147], ["B", "16g", 0.125, 0.125, 0.0412], ["Se", "16g", 0.125, 0.125, 0.3786], ["Se", "16g", 0.125, 0.125, 0.5453]], "relaxed_in": "r²SCAN", "starting_structure": "a calculated one from the Alexandria database"}, "values": {"plasma_frequency_eV": 0.93, "rms_fermi_velocity_1e5_m_per_s": 2.26, "resistivity_times_mean_free_path_1e-16_ohm_m2": 178, "lowest_plasma_frequency_eV": 0.87, "highest_plasma_frequency_eV": 0.99, "resistivity_times_mean_free_path_along_best_axis_1e-16_ohm_m2": 170, "resistivity_times_mean_free_path_along_worst_axis_1e-16_ohm_m2": 193}, "ground_state": {"method": "r²SCAN", "program": "dft", "energy_above_hull_meV_per_atom": 15, "magnetic_order": "none"}, "notes_on_the_results": {"notes": ["The plasma frequency is 0.99 eV along b, 0.93 along c and 0.87 along a, with a root mean square of 0.93. On their own k-mesh, these sums have 0.15 states per eV and atom at the Fermi level.", "The resistivity times λ is 170 × 10⁻¹⁶ Ω m² along b, 173 along c and 193 along a, with a harmonic mean of 178.", "In this method it has few carriers, whose number rests on a slight overlap of the bands, so these figures are only rough.", "The remaining notes are on the crystal's structure and ground state.", "The ground state's bands, in r²SCAN, touch or overlap only slightly, and that functional can close a real gap."]}, "run_times": {"this_property": ["r²SCAN single point with band energies, 10 runs (24 atoms, 96 k-points): from 33 s (bands at 30 k-points) to 4.1 min (bands at 320 k-points) on 16 vCPUs (Intel Xeon), summing to 23 min.", "BoltzTraP2, band interpolation and Boltzmann transport, 5 runs (24 atoms, 9 bands): from 3 s (30 irreducible k-points) to 8 s (1,263 irreducible k-points) on 4 vCPUs (Intel Xeon), summing to 24 s.", "Together these used 6.2 vCPU-hours."]}}